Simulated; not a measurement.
{"formula": "Y3Ga2Al", "space_group": "Pnma", "property": "magnetic ground state among collinear orders", "method": {"name": "r²SCAN", "program": "dft", "known_error": "On metals with no moment on V to Ni or in an f shell in our tests, it told rightly whether a magnet has a net moment or is an antiferromagnet in 4 of 7, gave moments to 7 of 18 that have no magnetic order, and made weak magnets' moments several times too large. Its competing phases and elements may have used any of our builds. Put on one zero, their energies agreed within 0.13 meV per atom in nine of ten, but about one magnetic run in fifty ended in another state."}, "notes": ["The moments are spins alone, and a site's is that within a sphere whose radius is about 0.4 of its atom's shortest bond.", "A label such as Y1 counts that element's sites, in the structure's order.", "The polarisation is averaged over about 0.1 eV."], "caution": "Some of these results are doubtful; see the notes after them.", "values": {"magnetic_order": "ferromagnetic", "kind_of_order_is_decided_in_this_method": false, "net_moment_μB_per_formula_unit": 0.53, "magnetisation_T": 0.043, "site_moments_μB": {"Y1": 0.08, "Y2": 0.08, "Y3": 0.04}, "spin_polarisation_at_fermi_level_percent": 25, "list_of_orders": [{"order": "parallel spins", "energy_meV_per_magnetic_atom": 0}, {"order": "no moments", "energy_meV_per_magnetic_atom": 5.5}]}, "structure": {"cell": {"a": 11.767, "b": 4.277, "c": 11.572}, "sites": [["Y", "4c", 0.0582, 0.25, 0.12], ["Y", "4c", 0.2036, 0.25, 0.8059], ["Y", "4c", 0.3694, 0.25, 0.0701], ["Ga", "4c", 0.3094, 0.25, 0.5023], ["Ga", "4c", 0.4796, 0.25, 0.8205], ["Al", "4c", 0.1318, 0.25, 0.3715]], "relaxed_in": "r²SCAN", "starting_structure": "a calculated one from the Alexandria database"}, "ground_state": {"method": "r²SCAN", "program": "dft", "energy_above_hull_meV_per_atom": 55}, "notes_on_the_results": {"notes": ["By their coarse meshes of k-points, the list's energies can be several meV off.", "The magnetic order is undecided, since the lowest states are too close to rank with confidence. One of them has no moments, and the values are for another. DFT often gives a metal weak moments that the real one lacks, so this one's may not be real.", "No state is clearly lower than this one, of those found from eight collinear starts. The list's distances and energies, per Y, are from rougher runs with fewer k-points, on the structure relaxed from parallel spins. With the two compared states relaxed and with the full k-points, the best other state lies 3.7 meV per Y higher. One rougher run, whose opposed spins are slight within the atomic spheres, ended 0.5 meV per Y below parallel spins, and isn't counted among the other states."]}}